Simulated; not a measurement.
{"formula": "C5H3Br2Cl2HgN", "space_group": "P2_1/c", "property": "relaxed structure and formation energy", "method": {"name": "r²SCAN+rVV10", "program": "dft", "known_error": "On molecular and organic crystals with hydrogen in our tests, none with a Hubbard U, it put 14 formation energies 0.1 eV per atom below their measured enthalpies, and made volumes 5% too small, on average. Its competing phases and elements may have used any of our builds. Put on one zero, their energies agreed within 0.13 meV per atom in nine of ten, but about one magnetic run in fifty ended in another state."}, "notes": ["A learned potential took the relaxation's first steps, and DFT finished it. No distortion of lower symmetry was looked for, except any that an order of spins or orbitals brings, so the crystal may be unstable against one.", "The values with spin–orbit coupling rest on a further run, with no atom moved. All the others leave it out.", "The hull is built from a list of measured and predicted phases of these elements, in the same method. Most of those were relaxed by a learned potential and then loosely by DFT, which in a few left the potential's cell as it was.", "The formation energy leaves out zero-point energy, which matters with so much hydrogen.", "The cohesive energy is relative to free atoms, and not to free molecules.", "An organic compound can lie far above the hull and still keep, since its bonds change only over high barriers.", "The groups are judged by their atoms' distances, and leave out bonds to metals.", "A label such as C1 counts that element's sites, in the structure's order.", "Our list of phases has no other structure of this formula, so none was compared.", "In a crystal of molecules, the gap in r²SCAN+rVV10 was typically 35 to 45% narrower than by G₀W₀ in our tests."], "structure": {"cell": {"a": 3.997, "b": 17.559, "c": 13.548, "beta": 88.72}, "sites": [["Hg", "4e", 0.1403, 0.2342, 0.0527], ["C", "4e", 0.0232, 0.5147, 0.7366], ["C", "4e", 0.083, 0.5889, 0.8845], ["C", "4e", 0.1376, 0.5219, 0.8321], ["C", "4e", 0.1457, 0.0765, 0.8023], ["C", "4e", 0.1949, 0.1422, 0.7466], ["N", "4e", 0.0806, 0.1471, 0.6551], ["H", "4e", 0.0637, 0.037, 0.1946], ["H", "4e", 0.1708, 0.5959, 0.9591], ["H", "4e", 0.3278, 0.191, 0.7754], ["Br", "4e", 0.2288, 0.7258, 0.0845], ["Br", "4e", 0.5294, 0.164, 0.163], ["Cl", "4e", 0.2993, 0.071, 0.9201], ["Cl", "4e", 0.3421, 0.0528, 0.3867]], "relaxed_in": "r²SCAN+rVV10", "before_relaxation": {"source": "a measured one from the Crystallography Open Database", "space_group": "P2_1/c", "cell": {"a": 4.053, "b": 17.987, "c": 13.77, "beta": 90.31}, "sites": [["Hg", "4e", 0.1105, 0.2357, 0.0614], ["C", "4e", 0.004, 0.5153, 0.7341], ["C", "4e", 0.082, 0.5878, 0.8794], ["C", "4e", 0.125, 0.5215, 0.8297], ["C", "4e", 0.143, 0.0767, 0.8037], ["C", "4e", 0.179, 0.1411, 0.7519], ["N", "4e", 0.0657, 0.1473, 0.6603], ["H", "4e", 0.0253, 0.0308, 0.1968], ["H", "4e", 0.164, 0.5914, 0.9464], ["H", "4e", 0.289, 0.1837, 0.7823], ["Br", "4e", 0.2435, 0.7257, 0.0744], ["Br", "4e", 0.493, 0.1685, 0.1688], ["Cl", "4e", 0.301, 0.0718, 0.9207], ["Cl", "4e", 0.3163, 0.052, 0.3865]]}}, "values": {"formation_energy_eV_per_atom": -0.161, "energy_above_hull_meV_per_atom": 223, "cohesive_energy_eV_per_atom": 4.21, "band_gap_eV": 3.26, "gap_is_direct": true, "least_direct_gap_eV": 3.26, "density_g_per_cm3": 3.55, "volume_Å3_per_atom": 16.98, "magnetic_order": "none", "formation_energy_with_spin_orbit_eV_per_atom": -0.16, "band_gap_with_spin_orbit_eV": 3.23, "least_direct_gap_with_spin_orbit_eV": 3.23, "covalent_groups_of_non_metals_per_formula_unit": {"C5H3Cl2N": 1}, "dimensions_of_bonding": 0, "is_polar": false, "nearest_neighbours_Å": {"C–H": 1.08, "C–N": 1.33, "C–C": 1.39, "C–Cl": 1.72, "Hg–Br": 2.5}, "neighbours": {"Hg": "4 Br (2 at 2.50, 1 at 3.09 and 1 at 3.18 Å) and 1 N at 2.51 Å", "C1": "1 H at 1.08 Å and 2 C at 1.39 Å (C–C–C 117°)", "C2 and C5": "1 H at 1.08 Å, 1 N at 1.33 Å and 1 C at 1.39 Å (N–C–C 121°)", "C3 and C4": "2 C at 1.39 Å (120° apart) and 1 Cl at 1.72 Å", "N": "2 C at 1.33 Å (120° apart) and 1 Hg at 2.51 Å", "H1, H2 and H3": "1 C at 1.08 Å", "Br1 and Br2": "2 Hg (1 at 2.50 and 1 at 3.09 to 3.18 Å) (89 to 91° apart)", "Cl1 and Cl2": "1 C at 1.72 Å"}, "shortest_distances_of_other_pairs_Å": {"Hg–C": 3.34, "Hg–Cl": 3.43, "Hg–Hg": 4.0}, "lowest_mixture_of_other_formulas": [{"formula": "C", "share_of_atoms": 0.357}, {"formula": "NH4Cl", "space_group": "P-43m", "share_of_atoms": 0.321, "formation_energy_eV_per_atom": -0.706, "structure_is_from": "the Materials Project"}, {"formula": "HgCl2", "space_group": "Pnma", "share_of_atoms": 0.134, "formation_energy_eV_per_atom": -0.845, "structure_is_from": "the Materials Project"}, {"formula": "Br2", "share_of_atoms": 0.089}, {"formula": "HgBr2", "space_group": "Cmc2_1", "share_of_atoms": 0.08, "formation_energy_eV_per_atom": -0.542, "structure_is_from": "the Materials Project"}, {"formula": "N2", "space_group": "P4_2/mnm", "share_of_atoms": 0.018, "formation_energy_eV_per_atom": -0.047, "structure_is_from": "the Materials Project"}], "energy_above_that_mixture_meV_per_atom": 223}, "measured": ["Measured at an unlisted temperature: a = 4.053 Å, b = 17.987 Å, c = 13.770 Å and β = 90.31° (Hu et al., CrystEngComm, 2007; COD 7202781). The relaxed volume is 5.3% smaller. In the measured cell, the relaxed fractional coordinates put every atom within 0.23 Å of its measured place. One Hg atom's 2 nearest Br in the measured crystal lie at a mean of 2.45 Å, and in the relaxed one the same atoms lie at a mean of 2.50 Å. Either the calculation or the measurement may be at fault, since published coordinates are often much less sure than the cell.", "Measured: volume 17.93 Å³/atom (293 K, diffraction)."], "notes_on_the_results": {"notes": ["Its volume ends 5% smaller than in the measured structure from which it began. The calculation leaves out thermal and zero-point expansion.", "Through its 1 N and 4 Br, Hg shares edges with 2 Hg. That count leaves out C and Cl.", "The strongest bonds, judged by their lengths, form separate HgC₅NH₃Br₂Cl₂ groups, and the shortest contact between those is H–Br at 2.93 Å. Between atoms other than H it is Hg–Br at 3.09 Å.", "The formation energy is relative to solid Hg, graphite, N₂ molecules, H₂ molecules, solid Br₂ and Cl₂ molecules.", "No moments survive from a start with parallel spins.", "The band gap is direct, at Γ. The valence bands are as high at a point near k = (0.01, 0.08, −0.38), to within 0.01 eV. Here k is in the reciprocal axes of the conventional cell."]}, "run_times": {"relaxation_and_ground_state": ["The learned potential PET-MAD, first guess at the structure, which DFT may not use (56 atoms): 19 s on 4 vCPUs (Intel Xeon).", "r²SCAN+rVV10 single point, 2 runs (56 atoms): 24 s (8 k-points) and 33 s (10 k-points, spin-polarised) on 16 vCPUs (Intel Xeon).", "r²SCAN+rVV10 relaxation, 2 runs (56 atoms): 64 s (10 k-points, 14 steps) and 65 s (56 k-points, 2 steps) on 16 vCPUs (Intel Xeon).", "r²SCAN+rVV10 single point with band energies, 3 runs (56 atoms, 10 k-points): from 18 s (bands at 10 k-points) to 54 s (bands at 42 k-points) on 16 vCPUs (Intel Xeon), summing to 1.8 min.", "r²SCAN+rVV10+SOC single point with band energies (56 atoms, 8 k-points, bands at 12 k-points): 70 s on 16 vCPUs (Intel Xeon).", "Together these used 98 vCPU-minutes."]}}